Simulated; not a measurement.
{"series": "Au on Ge's site in ordered SiGe, at each charge, as a scatterer of heat", "what_changes": "the charge", "about": "These values are gathered from the members' own records, and the series may have further members that aren't given here. A pair of members is compared in the methods that have both. The methods disagree on it if two put it in opposite orders, each by more than any stated margin, and it's otherwise too close to tell if one is within that margin. Signs are counted likewise. A percentage is null where the mean size is within the margin. Agreement between methods doesn't show that they're right.", "quantities": [{"quantity": "the thermal resistivity that 1e20 defects per cm³ add at 300 K, in m K/kW", "methods_and_checks": ["Each value is from VASP's force constants in that method, our T-matrix for one defect, and phono3py's Boltzmann equation, with our own sum over the three lowest branches. HSE06 and PBEsol take part of their force constants from r²SCAN, so the three aren't independent. Scattering by free carriers is left out, and for dopants that give them the measured added resistivity is typically four times r²SCAN's. For other impurities r²SCAN's is typically off by a factor of 1.6, either way. Both missed our pass mark of 1.5. Defects nearly always lower the conductivity, so the tally of signs says little here."], "members": [{"member": "a charge of +1", "note": "It's rough in r²SCAN, for a reason that its own record gives.", "r²SCAN": 36.3}, {"member": "a charge of −1", "note": "It's rough in every method, for a reason that its own record gives.", "r²SCAN": 23.6, "HSE06": 22.4, "PBEsol": 26.5}]}, {"quantity": "the fall in the conductivity, as a mean over directions, at 300 K with 1e20 defects per cm³, in per cent", "methods_and_checks": ["Each value is from VASP's force constants in that method, our T-matrix for one defect, and phono3py's Boltzmann equation, with our own sum over the three lowest branches. HSE06 and PBEsol take part of their force constants from r²SCAN, so the three aren't independent. Scattering by free carriers is left out, and for dopants that give them the measured added resistivity is typically four times r²SCAN's. For other impurities r²SCAN's is typically off by a factor of 1.6, either way. Both missed our pass mark of 1.5. Defects nearly always lower the conductivity, so the tally of signs says little here."], "members": [{"member": "a charge of +1", "note": "It's rough in r²SCAN, for a reason that its own record gives.", "r²SCAN": 82.3}, {"member": "a charge of −1", "note": "It's rough in every method, for a reason that its own record gives.", "r²SCAN": 75.1, "HSE06": 74.9, "PBEsol": 74.0}]}, {"quantity": "the guest's mean stiffness against being moved alone, as a change in per cent from that of the atom that it replaces", "methods_and_checks": ["Each value is from VASP's force constants in that method, our T-matrix for one defect, and phono3py's Boltzmann equation, with our own sum over the three lowest branches. HSE06 and PBEsol take part of their force constants from r²SCAN, so the three aren't independent. Scattering by free carriers is left out, and for dopants that give them the measured added resistivity is typically four times r²SCAN's. For other impurities r²SCAN's is typically off by a factor of 1.6, either way. Both missed our pass mark of 1.5."], "members": [{"member": "a charge of +1", "note": "It's rough in r²SCAN, for a reason that its own record gives.", "r²SCAN": -22.0}, {"member": "a charge of −1", "note": "It's rough in every method, for a reason that its own record gives.", "r²SCAN": -14.0, "HSE06": -17.0, "PBEsol": -9.0}]}]}